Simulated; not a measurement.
{"formula": "CuZn4(TeO3)4Cl2", "space_group": "P-1", "property": "magnetic ground state among collinear orders", "method": {"name": "r²SCAN+U (U = 3 eV on Cu)", "program": "dft", "known_error": "It can choose the wrong order, or give one to a crystal that really has none, and on three antiferromagnets of divalent Cu in our tests, r²SCAN with a U made the strongest coupling 1.3 to 1.9 times the measured one. Its competing phases and elements may have used any of our builds. Put on one zero, their energies agreed within 0.13 meV per atom in nine of ten, but about one magnetic run in fifty ended in another state."}, "notes": ["The moments are spins alone, and a site's is that within a sphere whose radius is about 0.4 of its atom's shortest bond.", "A label such as O2 counts that element's sites, in the structure's order.", "The values with spin–orbit coupling rest on a further run, with no atom moved and the spins started along c. All the others leave it out.", "In our tests on ten oxides and oxychlorides of divalent Cu, the gap in r²SCAN with a U missed measured ones by 0.4 eV on average, and was from 1.0 too narrow to 0.4 too wide."], "caution": "Some of these results are doubtful; see the notes after them.", "values": {"magnetic_order": "ferromagnetic", "kind_of_order_is_decided_in_this_method": false, "net_moment_μB_per_formula_unit": 1.0, "magnetisation_T": 0.031, "site_moments_μB": {"Cu": 0.7, "O2": 0.07, "O5": 0.06}, "with_spin_orbit": {"sizes_of_spin_moments_μB": {"Cu": 0.7}, "net_spin_moment_μB_per_formula_unit": 1.0}, "without_it_on_the_same_k_points": {"sizes_of_spin_moments_μB": {"Cu": 0.7}, "net_spin_moment_μB_per_formula_unit": 1.0}, "list_of_orders": [{"order": "spins opposed in all of the Cu–Cu pairs at 5.21 Å, none at 8.27 Å and none at 9.52 Å", "energy_meV_per_magnetic_atom": -0.6}, {"order": "spins opposed in all of the Cu–Cu pairs at 5.21 Å, all at 8.27 Å and none at 9.52 Å", "energy_meV_per_magnetic_atom": -0.6}, {"order": "spins opposed in all of the Cu–Cu pairs at 5.21 Å, none at 8.27 Å and all at 9.52 Å", "energy_meV_per_magnetic_atom": -0.6}, {"order": "spins opposed in all of the Cu–Cu pairs at 5.21 Å, all at 8.27 Å and all at 9.52 Å", "energy_meV_per_magnetic_atom": -0.6}, {"order": "parallel spins", "energy_meV_per_magnetic_atom": 0}]}, "structure": {"cell": {"a": 5.212, "b": 8.271, "c": 9.523, "alpha": 101.97, "beta": 102.98, "gamma": 103.48}, "sites": [["Cu", "1a", 0, 0, 0], ["Zn", "2i", 0.0526, 0.903, 0.3287], ["Zn", "2i", 0.4949, 0.6412, 0.3795], ["Te", "2i", 0.088, 0.714, 0.5956], ["Te", "2i", 0.4479, 0.806, 0.0695], ["Cl", "2i", 0.2249, 0.3962, 0.1679], ["O", "2i", 0.139, 0.1406, 0.4375], ["O", "2i", 0.207, 0.9095, 0.1528], ["O", "2i", 0.2346, 0.468, 0.527], ["O", "2i", 0.2332, 0.7616, 0.4354], ["O", "2i", 0.2696, 0.986, 0.8963], ["O", "2i", 0.3495, 0.2264, 0.7526]], "relaxed_in": "r²SCAN+U (U = 3 eV on Cu)", "starting_structure": "a calculated one from the Open Quantum Materials Database"}, "ground_state": {"method": "r²SCAN+U", "program": "dft", "energy_above_hull_meV_per_atom": 0}, "notes_on_the_results": {"notes": ["By their coarse meshes of k-points, the list's energies can be several meV off.", "The lowest orders that were compared lie within 1 meV per magnetic atom of each other, so in this method the crystal would order only below about 10 K, if at all, unless other pairs of spins couple more strongly.", "The magnetic order is undecided, since the lowest states are too close to rank with confidence. One of them has opposed spins and no net moment, and the values are for another.", "No state is clearly lower than this one, of those found from nine collinear starts. The list's distances and energies, per Cu, are from rougher runs with fewer k-points, on the structure relaxed from parallel spins. With the full k-points, and relaxed only where that promised a gain, the best other state lies 0.6 meV per Cu lower. That is so slight that parallel spins are shown by convention. The gap depends on the order: in r²SCAN+U and on the same k-points, another state, with opposed spins and no net moment, has a gap that is 0.15 eV wider. The list leaves out further states, from 0.0 up.", "The electrons with a U may settle in several states, and this is the lowest that a search found in this cell."]}}